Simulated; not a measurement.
{"material": "amorphous Zn₆₄Sn₂₉Ga₇ oxide", "nominal_atomic_percent": {"Ga": 3.01, "O": 56.99, "Sn": 12.47, "Zn": 27.53}, "how_its_cells_were_made": "The learned potential PET-MAD-S 1.6 cooled 6 melts of about 100 atoms (starting temperature 3200 to 3700 K) at 69 to 82 K/ps, with its pressure corrected to DFT's, to 45% of their starting temperature, and then to 300 K in a few ps. VASP, in r²SCAN+rVV10 without spin, then relaxed each glass's atoms and volume at 0 K. Springs kept the hot anions from pairing. So fast a quench leaves more disorder than a real glass has, and the composition may really crystallise or unmix.", "cell": "Number 6 of 6. One cell's values scatter about the glass's.", "atoms_in_the_cell": {"Ga": 2, "O": 57, "Sn": 13, "Zn": 28}, "structure": {"method": "A learned potential's quench, last relaxed in r²SCAN+rVV10 by our DFT code.", "cubic_cell_side_angstrom": 10.758, "positions_angstrom": {"Ga": [[5.41, 1.61, 10.41], [5.05, 8.98, 3.79]], "O": [[1.57, 10.47, 7.0], [7.58, 4.82, 4.11], [0.4, 1.71, 4.61], [7.83, 4.41, 0.76], [10.12, 5.59, 7.91], [0.77, 2.96, 1.47], [7.23, 4.49, 7.13], [3.97, 1.28, 7.32], [9.73, 7.49, 3.38], [2.93, 1.51, 1.27], [8.94, 1.86, 7.06], [0.41, 10.72, 1.17], [5.55, 5.93, 1.6], [2.67, 5.1, 0.76], [5.59, 2.73, 2.74], [7.98, 1.66, 4.44], [3.55, 7.23, 3.4], [4.19, 7.87, 0.07], [8.71, 10.68, 10.01], [2.69, 3.97, 3.48], [3.73, 8.87, 7.98], [8.97, 9.05, 7.76], [4.33, 0.21, 9.86], [6.51, 10.5, 6.84], [7.89, 6.7, 9.3], [5.97, 0.53, 1.09], [1.71, 9.51, 9.56], [9.63, 4.05, 5.51], [8.42, 10.38, 2.67], [7.82, 7.97, 0.83], [10.25, 8.14, 9.95], [1.49, 3.8, 6.77], [6.27, 7.03, 6.96], [1.48, 9.22, 4.52], [4.79, 5.09, 4.82], [4.44, 9.31, 5.56], [6.72, 2.1, 9.22], [1.97, 6.14, 8.93], [3.48, 1.33, 4.58], [0.78, 7.87, 6.84], [10.43, 4.65, 2.77], [10.24, 5.38, 0.29], [8.99, 6.91, 5.73], [5.77, 0.06, 3.89], [8.68, 2.0, 1.84], [5.83, 2.58, 5.9], [0.84, 6.04, 4.9], [9.59, 10.02, 5.29], [1.54, 7.58, 1.46], [3.04, 6.46, 6.33], [6.46, 7.9, 3.61], [6.31, 8.87, 9.41], [4.69, 3.32, 0.03], [4.28, 4.32, 8.08], [3.9, 9.61, 2.42], [10.12, 2.33, 10.16], [2.03, 1.79, 9.17]], "Sn": [[7.79, 3.25, 5.59], [2.87, 5.72, 4.45], [10.48, 8.3, 5.13], [1.16, 5.8, 7.01], [5.68, 8.83, 7.52], [5.08, 0.66, 5.73], [8.22, 6.21, 7.43], [9.61, 3.54, 0.97], [1.18, 1.51, 0.2], [7.0, 1.2, 2.71], [9.47, 5.58, 4.22], [2.88, 0.04, 8.51], [8.32, 8.78, 9.66]], "Zn": [[8.1, 8.49, 2.77], [4.91, 5.64, 6.73], [4.54, 3.2, 4.32], [10.67, 2.65, 6.41], [3.46, 4.75, 9.79], [2.85, 7.82, 9.44], [0.9, 5.76, 1.55], [6.05, 4.07, 1.29], [3.66, 6.64, 1.49], [6.11, 5.99, 3.54], [2.91, 2.91, 7.64], [8.43, 6.17, 0.4], [4.66, 9.75, 0.54], [0.69, 8.97, 0.46], [0.18, 9.22, 8.19], [1.75, 0.44, 5.19], [0.89, 3.13, 3.44], [0.08, 6.35, 9.56], [9.23, 0.28, 1.01], [9.62, 0.66, 3.97], [6.05, 7.34, 0.23], [2.21, 8.68, 2.85], [3.22, 3.4, 1.51], [5.9, 3.22, 7.98], [8.51, 10.69, 6.73], [2.62, 8.64, 6.23], [3.92, 0.81, 2.72], [8.61, 1.67, 9.06]]}}, "density": {"method": "The volume that VASP's r²SCAN+rVV10 gave after the learned potential's quench.", "known_error": "It was 4% from the measured density (root mean square) in 45 oxide glasses and dense films.", "g_per_cm3": 5.9}, "thermal_conductivity": {"method": "Calculated by the harmonic theory of Allen and Feldman, in r²SCAN+rVV10 without spin, by our plane-wave PAW DFT code. That relaxed the cell's atoms again at its volume, to 0.003 eV/Å, and found its force constants by perturbation theory, at 500 eV and Γ. They were interpolated to 4×4×4 wavevectors, with the long-ranged forces of the Born charges. A mode's diffusivity sums its couplings to the others by the heat flux, and we gave that sum's delta function a Gaussian's standard deviation of 0.96 meV, which is four spacings of the lower half of the modes. The modes have Bose–Einstein statistics, and the structure is frozen at every temperature. Anharmonicity, the long free paths of sound waves, any electrons' heat and a film's interfaces are left out.", "known_error": "It usually reads low, and it failed its check on films. For about 55 bulk oxide glasses at room temperature, it gave a median 0.8 of the measured value, and 0.65 to 1.1 for eight in ten. About a quarter of those were measured as diffusivities, which we multiplied by our own heat capacities. For 19 oxide and nitride films the median was 0.8 too, but that range was 0.5 to 1.6, and it predicted the changes between one laboratory's films no better than assuming none. In–Zn and In–Ga–Zn oxides read 0.45 to 0.75, and no oxide of Hf or Zr could be checked. Other temperatures are nearly unchecked, and the cold values can be much lower still, as Si₃N₄'s was at 100 K.", "at_300_k_w_per_m_k": 0.76, "along_x_y_and_z_at_300_k_w_per_m_k": [0.784, 0.772, 0.725], "by_temperature_w_per_m_k": {"100 K": 0.444, "150 K": 0.575, "200 K": 0.661, "250 K": 0.72, "300 K": 0.76, "400 K": 0.809, "500 K": 0.836, "600 K": 0.852}}, "dielectric_response": {"method": "Perturbation theory in r²SCAN+rVV10 by our DFT code, on a shifted 2×2×2 mesh, with the ions' part from the harmonic modes at Γ. One soft mode can dominate that part in a cell.", "known_error": "These weren't themselves checked against measurements. In 356 oxide cells both constants were a median 2% above those of a method in VASP, whose static constant erred by about 25% against measured oxides. That one was 1.6 to 1.8 times too high for five of nine films with much La or Zr, and only 0.4 to 0.6 of the four highest measured constants, those of Nb₂O₅, SrTa₂O₆, LaLuO₃ and a bismuth borate.", "electronic_dielectric_constant": 4.18, "static_dielectric_constant": 14.8, "mean_born_charges_e": {"Ga": 2.91, "O": -2.05, "Sn": 3.91, "Zn": 2.15}}, "run_times": ["r²SCAN+rVV10 relaxation, perturbation theory with a field and Allen–Feldman sums in our DFT code (100 atoms): 633 s on 16 vCPUs (AMD EPYC)."]}